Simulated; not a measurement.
{"formula": "C13H15NO5", "space_group": "P-1", "property": "relaxed structure and formation energy", "method": {"name": "r²SCAN+rVV10", "program": "dft", "known_error": "On molecular and organic crystals with hydrogen in our tests, none with a Hubbard U, it put 14 formation energies 0.1 eV per atom below their measured enthalpies, and made volumes 5% too small, on average. Its competing phases and elements may have used any of our builds. Put on one zero, their energies agreed within 0.13 meV per atom in nine of ten, but about one magnetic run in fifty ended in another state."}, "notes": ["The hull is built from a list of measured and predicted phases of these elements, in the same method. Most of those were relaxed by a learned potential and then loosely by DFT, which in a few left the potential's cell as it was.", "The formation energy leaves out zero-point energy, which matters with so much hydrogen, and in our tests those of compounds rich in N–H bonds lay 0.06 to 0.19 eV per atom below their measured enthalpies.", "The cohesive energy is relative to free atoms, and not to free molecules.", "An organic compound can lie far above the hull and still keep, since its bonds change only over high barriers.", "The groups are judged by their atoms' distances, and leave out bonds to metals.", "A label such as C1 counts that element's sites, in the structure's order.", "The formation energy is relative to graphite, H₂ molecules, O₂ molecules and N₂ molecules.", "Our list of phases has no other structure of this formula, so none was compared.", "In a crystal of molecules, the gap in r²SCAN+rVV10 was typically 35 to 45% narrower than by G₀W₀ in our tests."], "values": {"formation_energy_eV_per_atom": -0.344, "energy_above_hull_meV_per_atom": 191, "cohesive_energy_eV_per_atom": 4.88, "band_gap_eV": 2.68, "gap_is_direct": false, "least_direct_gap_eV": 2.77, "density_g_per_cm3": 1.49, "volume_Å3_per_atom": 8.68, "magnetic_order": "none", "covalent_groups_of_non_metals_per_formula_unit": {"C11H7O5": 1, "C2H8N": 1}, "dimensions_of_bonding": 0, "is_polar": false, "nearest_neighbours_Å": {"H–N": 1.04, "C–H": 1.08, "C–O": 1.22, "C–C": 1.36}, "neighbours": {"C1, C2, C3, C8 and C10": "1 H at 1.08 to 1.09 Å and 2 C at 1.36 to 1.43 Å (C–C–C 118 to 121°)", "C4": "3 C (1 at 1.40, 1 at 1.41 and 1 at 1.42 Å)", "C5 and C7": "3 H at 1.09 Å and 1 N at 1.48 Å", "C6 and C9": "1 O at 1.35 to 1.36 Å and 2 C at 1.39 to 1.41 Å", "C11": "2 H at 1.09 Å (108° apart), 1 O at 1.42 Å and 1 C at 1.53 Å (O–C–C 114°)", "C12": "2 O at 1.25 and 1.26 Å (127° apart) and 1 C at 1.53 Å", "C13": "2 O at 1.22 and 1.39 Å and 1 C at 1.43 Å", "H1, H2, H4, H5, H6, H7, H8, H9, H11, H12, H13, H14 and H15": "1 C at 1.08 to 1.09 Å", "H3 and H10": "1 N at 1.04 to 1.05 Å, facing 1 O at 1.73 to 1.75 Å (N–H···O 156 to 171°)", "O1 and O5": "2 C at 1.35 to 1.42 Å (118 to 123° apart)", "O2, O3 and O4": "1 C at 1.22 to 1.26 Å", "N": "2 H at 1.04 and 1.05 Å (110° apart) and 2 C at 1.48 Å (C–N–C 112°)"}, "lowest_mixture_of_other_formulas": [{"formula": "C", "share_of_atoms": 0.368}, {"formula": "H2O", "space_group": "R-3", "share_of_atoms": 0.353, "formation_energy_eV_per_atom": -1.067, "structure_is_from": "the Materials Project"}, {"formula": "NH3·H2O", "space_group": "Pbca", "share_of_atoms": 0.206, "formation_energy_eV_per_atom": -0.675}, {"formula": "CH4", "space_group": "I-43m", "share_of_atoms": 0.073, "formation_energy_eV_per_atom": -0.258, "structure_is_from": "the Materials Project"}], "energy_above_that_mixture_meV_per_atom": 191}, "structure": {"cell": {"a": 6.566, "b": 8.144, "c": 12.24, "alpha": 85.35, "beta": 79.32, "gamma": 66.62}, "sites": [["C", "2i", 0.043, 0.1195, 0.1703], ["C", "2i", 0.0703, 0.2106, 0.0729], ["C", "2i", 0.0789, 0.6361, 0.0976], ["C", "2i", 0.0922, 0.7351, -0.0027], ["C", "2i", 0.1482, 0.5646, 0.6145], ["C", "2i", 0.151, 0.9189, 0.7986], ["C", "2i", 0.2183, 0.69, 0.4283], ["C", "2i", 0.2431, 0.5883, 0.161], ["C", "2i", 0.2806, 0.7794, 0.9653], ["C", "2i", 0.3145, 0.8686, 0.8665], ["C", "2i", 0.3498, 0.0551, 0.6653], ["C", "2i", 0.4349, 0.1, 0.3839], ["C", "2i", 0.4288, 0.643, 0.1315], ["H", "2i", 0.0657, 0.4003, 0.8779], ["H", "2i", -0.0171, 0.5702, 0.6066], ["H", "2i", 0.0286, 0.8262, 0.5697], ["H", "2i", 0.065, 0.6899, 0.4066], ["H", "2i", 0.1655, 0.0765, 0.2261], ["H", "2i", 0.2185, 0.2415, 0.0478], ["H", "2i", 0.1584, 0.5764, 0.7009], ["H", "2i", 0.2558, 0.7998, 0.386], ["H", "2i", 0.2426, 0.5087, 0.2362], ["H", "2i", 0.3109, 0.7422, 0.5721], ["H", "2i", 0.279, 0.4402, 0.5803], ["H", "2i", 0.3553, 0.5617, 0.4067], ["H", "2i", 0.3031, 0.1522, 0.5981], ["H", "2i", 0.3808, 0.1204, 0.7315], ["H", "2i", 0.4641, 0.8979, 0.8459], ["O", "2i", 0.1612, 1.0078, 0.7012], ["O", "2i", 0.2642, 0.0616, 0.404], ["O", "2i", 0.422, 0.382, 0.8154], ["O", "2i", 0.4443, 0.2453, 0.4037], ["O", "2i", 0.4403, 0.7353, 0.0313], ["N", "2i", 0.1796, 0.7171, 0.5498]], "relaxed_in": "r²SCAN+rVV10", "before_relaxation": {"source": "a measured one from the Crystallography Open Database", "space_group": "P-1", "cell": {"a": 6.714, "b": 8.146, "c": 12.767, "alpha": 83.33, "beta": 79.16, "gamma": 67.78}, "sites": [["C", "2i", 0.0222, 0.1263, 0.1639], ["C", "2i", 0.0479, 0.2114, 0.0668], ["C", "2i", 0.099, 0.6456, 0.1019], ["C", "2i", 0.1103, 0.739, 0.0006], ["C", "2i", 0.1659, 0.5537, 0.622], ["C", "2i", 0.1668, 0.9134, 0.8014], ["C", "2i", 0.1952, 0.7031, 0.4444], ["C", "2i", 0.2575, 0.6054, 0.1613], ["C", "2i", 0.293, 0.7836, 0.964], ["C", "2i", 0.3255, 0.8682, 0.8658], ["C", "2i", 0.3639, 0.0429, 0.6635], ["C", "2i", 0.4325, 0.1131, 0.3768], ["C", "2i", 0.4408, 0.6603, 0.1264], ["H", "2i", 0.02, 0.388, 0.873], ["H", "2i", 0.0281, 0.543, 0.6225], ["H", "2i", 0.04, 0.802, 0.5816], ["H", "2i", 0.0662, 0.6949, 0.4271], ["H", "2i", 0.1294, 0.0947, 0.2071], ["H", "2i", 0.1734, 0.2372, 0.0447], ["H", "2i", 0.1856, 0.5584, 0.694], ["H", "2i", 0.2168, 0.8065, 0.4081], ["H", "2i", 0.249, 0.5412, 0.2261], ["H", "2i", 0.279, 0.747, 0.5738], ["H", "2i", 0.281, 0.453, 0.5894], ["H", "2i", 0.3187, 0.5991, 0.4223], ["H", "2i", 0.3299, 0.1324, 0.6057], ["H", "2i", 0.3951, 0.0951, 0.7201], ["H", "2i", 0.451, 0.8942, 0.8435], ["O", "2i", 0.1767, 0.9975, 0.7032], ["O", "2i", 0.2612, 0.0816, 0.3885], ["O", "2i", 0.4144, 0.3593, 0.824], ["O", "2i", 0.4511, 0.2499, 0.3993], ["O", "2i", 0.4532, 0.7441, 0.0265], ["N", "2i", 0.1702, 0.7167, 0.5611]]}}, "measured": ["Measured at an unlisted temperature: a = 6.714 Å, b = 8.146 Å, c = 12.767 Å, α = 83.33°, β = 79.16° and γ = 67.78° (Dong, Acta Crystallographica E, 2011; COD 2230089). The relaxed volume is 6.9% smaller. In the measured cell, the relaxed fractional coordinates put every atom but H within 0.25 Å of its measured place, and every H within 0.38 Å. A measured place of H is often rough, above all where it was found with X-rays, which hardly see H and put it too near the atom that it is bonded to."], "notes_on_the_results": {"notes": ["DFT reaches this structure both by itself and after a learned potential has taken the relaxation's first steps. No distortion of lower symmetry was looked for, except any that an order of spins or orbitals brings, so the crystal may be unstable against one.", "Its volume ends 7% smaller than in the measured structure from which it began. The calculation leaves out thermal and zero-point expansion.", "The strongest bonds, judged by their lengths, form separate C₁₁H₇O₅ and C₂H₈N groups, and the shortest contact between those is H–O at 1.73 Å. Between atoms other than H it is O–N at 2.73 Å.", "No moments survive from a start with parallel spins.", "The band gap is indirect, from the zone-boundary point k = (0, 0.5, 0) to the zone-boundary point k = (0, 0, 0.5). The least direct gap lies at Γ. Here k is in the reciprocal axes of the conventional cell."]}, "run_times": {"relaxation_and_ground_state": ["The learned potential PET-MAD, first guess at the structure, which DFT may not use (68 atoms): 30 s on 4 vCPUs (Intel Xeon).", "r²SCAN+rVV10 single point, 2 runs (68 atoms, 18 k-points, spin-polarised): 23 to 27 s each on 16 vCPUs (Intel Xeon).", "r²SCAN+rVV10 relaxation, 3 runs (68 atoms): from 31 s (12 k-points, 15 steps) to 82 s (80 k-points, 2 steps) on 16 vCPUs (Intel Xeon), summing to 2.6 min.", "r²SCAN+rVV10 single point with band energies, 2 runs (68 atoms, 18 k-points): 22 s (bands at 51 k-points) and 44 s (bands at 110 k-points) on 16 vCPUs (Intel Xeon).", "Together these used 74 vCPU-minutes."]}}